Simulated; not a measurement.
{"formula": "Sr2CaPd4Sb3", "space_group": "P-4m2", "property": "Mössbauer parameters", "of": {"nucleus": "121Sb"}, "method": {"name": "r²SCAN", "program": "dft", "known_error": "In our tests its isomer shifts missed 16 measured ones by 0.5 mm/s on average, and its quadrupole couplings missed 83 measured ones of various elements, three of them Sb's, by 10% in the median."}, "notes": ["The parameters are for atoms at rest. Velocities are for the γ ray of 37.13 keV. The coupling is eQVzz, for the ground level's tabulated quadrupole moment Q of −543 mb (Stone, IAEA, INDC(NDS)-0833, 2021). A site's number counts its element's sites in the structure's order.", "The isomer shift is against InSb, from the density at the nucleus by a straight line that is fitted to the measured shifts of 16 sites. In our tests that line put InSb itself at +0.47 mm/s, and not at zero. How well it ranks similar crystals hasn't been tested.", "Spin–orbit coupling is left out, which can move the gradients at and beside Sb. In our tests it moved some heavy elements' by next to nothing, and Bi's in Bi₂Se₃ by over half."], "caution": "Some of these results are doubtful; see the notes after them.", "structure": {"cell": {"a": 4.623, "c": 11.198}, "sites": [["Sr", "2g", 0, 0.5, 0.2736], ["Ca", "1a", 0, 0, 0], ["Pd", "1c", 0.5, 0.5, 0.5], ["Pd", "1d", 0, 0, 0.5], ["Pd", "2g", 0, 0.5, 0.8572], ["Sb", "1b", 0.5, 0.5, 0], ["Sb", "2g", 0, 0.5, 0.6243]], "relaxed_in": "r²SCAN", "starting_structure": "a calculated one from the Alexandria database"}, "values": {"sites": {"Sb1": {"isomer_shift_mm_per_s": 1.56, "quadrupole_coupling_mm_per_s": -5.35, "Vzz_1e21_V_per_m2": 12.2, "asymmetry": 0, "Vzz_axis": "along c"}, "Sb2": {"isomer_shift_mm_per_s": 1.51, "quadrupole_coupling_mm_per_s": 0.88, "Vzz_1e21_V_per_m2": -2.02, "asymmetry": 0.24, "Vzz_axis": "at right angles to c"}}, "mean_isomer_shift_mm_per_s": 1.52}, "ground_state": {"method": "r²SCAN", "program": "dft", "energy_above_hull_meV_per_atom": 47, "magnetic_order": "none"}, "notes_on_the_results": {"notes": ["At Sb2, a coarser mesh of k-points changes the quadrupole coupling by 0.08 mm/s.", "By Löwdin's projections, Sb1's valence shell holds 1.53 s and 3.84 p electrons, of which the p orbital along the axis of Vzz holds 1.20 electrons, and the two across it 1.32 each on average; Sb2's valence shell holds 1.49 s and 3.59 p electrons, of which the p orbital along the axis of Vzz holds 1.23 electrons, and the two across it 1.18 each on average. These counts move charge from anions to cations, so they compare only between sites with like neighbours, and to about 0.03 electron. In our tests an imbalance of under 0.2 electron followed the gradient poorly. In a few test crystals an s electron was worth about −19 mm/s of shift, and a p electron +1."]}, "run_times": {"this_property": ["r²SCAN single point with electric field gradients (10 atoms, 1,620 k-points): 31 s on 16 vCPUs (AMD EPYC).", "r²SCAN single point with electric field gradients (10 atoms, 768 k-points): 56 s on 4 vCPUs (AMD EPYC).", "r²SCAN single point (10 atoms, 384 k-points): 53 s on 4 vCPUs (AMD EPYC).", "Together these used 16 vCPU-minutes."]}}